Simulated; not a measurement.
{"formula": "In3AlN4", "space_group": "Cm", "property": "core-level binding energy in X-ray photoemission", "of": {"line": "Al 2p3/2"}, "method": {"name": "HSE06 without the valence electrons' spin–orbit coupling, with a core electron taken out of one atom in a supercell of 64 atoms, and the valence electrons relaxed (ΔSCF)", "program": "dft", "known_error": "In our tests without moments, this calculation in HSE06 missed 25 measured lines of B to Ti by 0.45 eV on average, mostly on the low side."}, "notes": ["The hole leaves the supercell charged. The DFT code adds 0.31 eV for its periodic images, with the electrons' permittivity of 6.6 to 6.9 that it gives in r²SCAN.", "Counted from the valence band's top, an energy tells as much of that top as of the atom's charge, and a spectrum that is counted from the Fermi level would lie higher.", "The energies are the calculation's own, with no measured line to set their scale. In the supercell, the DFT code's search for a lower state of the electrons was off. Satellites, vibrations and surfaces are left out."], "values": {"binding_energy_from_the_valence_band_top_eV": 71.71, "counted_from": "the valence band's top"}, "structure": {"cell": {"a": 12.596, "b": 3.421, "c": 5.952, "beta": 117.86}, "sites": [["In", "2a", 0, 0, 0], ["In", "2a", 0.2424, 0, 0.9055], ["In", "2a", 0.4867, 0, 0.4897], ["Al", "2a", 0.7442, 0, 0.4169], ["N", "2a", 0.1964, 0, 0.2227], ["N", "2a", 0.4326, 0, 0.0973], ["N", "2a", 0.6818, 0, 0.6555], ["N", "2a", 0.9157, 0, 0.5901]], "relaxed_in": "r²SCAN", "starting_structure": "an ordered model of a disordered alloy, made by putting other elements into a structure from the Materials Project or the Crystallography Open Database and relaxing it with the learned potential PET-OMat"}, "ground_state": {"method": "r²SCAN", "program": "dft", "energy_above_hull_meV_per_atom": 69, "magnetic_order": "none"}, "notes_on_the_results": {"notes": ["The same calculation in plain r²SCAN gives 73.76 eV. Part of that difference is the core's own, and alike in all of the element's crystals.", "The remaining notes are on the crystal's structure and ground state.", "At its size, the gap in r²SCAN is typically 20 to 40% too narrow, by our tests, and can be under half the real one."]}, "run_times": {"this_property": ["HSE06 single point (8 atoms, 64 k-points): 19 s on 16 vCPUs (AMD EPYC).", "r²SCAN DFPT permittivity and Born charges with their ground state (8 atoms, 288 k-points, further k-points of its own for the field's response): 25 s on 16 vCPUs (AMD EPYC).", "pydefect, image-charge correction: 2 s on 4 vCPUs (AMD EPYC).", "HSE06 ΔSCF core-level binding energy from a ground state and a spin-polarised core-hole run (64 atoms, 8 k-points): 13 min on 32 vCPUs (AMD EPYC).", "r²SCAN single point (8 atoms, 64 k-points): 7 s on 4 vCPUs (AMD EPYC).", "r²SCAN ΔSCF core-level binding energy from a ground state and a spin-polarised core-hole run (64 atoms, 8 k-points): 74 s on 16 vCPUs (AMD EPYC).", "Together these used 7.6 vCPU-hours."]}}